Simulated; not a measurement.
{"formula": "CaNF", "space_group": "C2/m", "property": "orbital make-up of the electronic states", "method": {"name": "r²SCAN, with Löwdin's projections of the states", "program": "our DFT code", "known_error": "In our tests on 61 crystals, our DFT code and VASP agreed within 0.05 eV on a centre and 1 point on a share nine times in ten, but another choice of orbitals often changes a share by 10 to 60% of itself, and typically moves a centre by 0.1 eV, or by 0.3 for an early metal's d and 0.7 for a metal's p."}, "notes": ["Our DFT code projects the states on free atoms' orbitals, made orthogonal by Löwdin's method, and our own script averages over energy, so counts and shares are approximate.", "A shell's centre is the mean energy of the middle 80% of its filled states, over all its element's atoms, and its marks are the means around their 10% and 90% points. Its count includes its share of the bonds, so a formally empty shell has one too.", "What a shell has below the lowest energy that is counted, as in the 2s bands of N, O and F, is left out, so its count can be short.", "Energies are from the valence-band top, and states are counted down to −12 eV. A shell may have gaps between its marks, so its centre is a mean and needn't be a level. Weight in a distant band can pull a mark far out, and the centre too.", "The shares of the highest filled and the lowest empty state are means over any states that are degenerate with them. Those within 0.3 eV can differ, since a flatter band nearby can outweigh that state.", "The rest of the states lies in shells that aren't named, such as most elements' outer s, or in no orbital, as between the atoms. Most metals' empty p shells aren't projected on, so their neighbours' counts and shares take in part of that weight.", "The empty d shell of Ca is projected on for the shares, and not for the counts.", "The d shell of Ca is wide enough to take in part of the neighbours' states, so its weight in the filled states can be too high.", "The remaining notes are on the crystal's structure and ground state.", "Where the moments lie on non-metals, the gap in r²SCAN can be far narrower than a hybrid functional's.", "r²SCAN can choose the wrong magnetic order, or give one to a crystal that really has none."], "structure": {"cell": {"a": 6.088, "b": 4.314, "c": 6.21, "beta": 91.29}, "sites": [["Ca", "4i", 0.1805, 0, 0.7526], ["N", "4g", 0, 0.3532, 0], ["F", "4i", 0.1918, 0, 0.3774]], "relaxed_in": "r²SCAN", "starting_structure": "a calculated one from the Alexandria database"}, "values": {"filled_shells": {"N 2p": {"electrons_per_atom": 3.8, "centre_eV": -4.95, "lower_mark_eV": -8.2, "upper_mark_eV": -0.3}, "F 2p": {"electrons_per_atom": 5.8, "centre_eV": -6.28, "lower_mark_eV": -7.0, "upper_mark_eV": -5.6}}, "shares_within_0.3_eV_of_the_valence_band_top_percent": {"N 2p": 84, "Ca 3d": 11, "F 2p": 1, "the rest": 4}, "shares_within_0.3_eV_of_the_conduction_band_bottom_percent": {"N 2p": 60, "Ca 3d": 34, "F 2p": 3, "the rest": 3}, "shares_of_the_highest_filled_state_percent": {"N 2p": 87, "Ca 3d": 7, "F 2p": 1, "the rest": 5}, "shares_of_the_lowest_empty_state_percent": {"N 2p": 58, "Ca 3d": 36, "F 2p": 3, "the rest": 3}}, "ground_state": {"method": "r²SCAN", "program": "our DFT code", "energy_above_hull_meV_per_atom": 68, "magnetic_order": "antiferromagnetic"}, "run_times": {"this_property": ["Our DFT code, r²SCAN single point with density of states, 2 runs (12 atoms, 294 k-points, 1,960-point k-mesh for the density of states, spin-polarised): 47 to 56 s each on 16 vCPUs (AMD EPYC).", "Of these, the runs added for the analysis of the shells (methods run: r²SCAN) used 15 vCPU-minutes.", "Of these, the runs added for the analysis of the band edges (methods run: r²SCAN) used 13 vCPU-minutes.", "A calculation may also rest on runs that weren't added for it."]}}